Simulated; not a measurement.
{"material": "amorphous Sr₀.₆Ta₀.₄O₁.₆ on monolayer MoS₂", "family": "amorphous insulators on monolayer channels", "design": {"channel": "MoS2", "host": "Sr", "guest": "Ta", "share": 0.4, "nitrogen": 0}, "what": "one periodic stack of amorphous Sr₀.₆Ta₀.₄O₁.₆ and monolayer MoS₂, with two interfaces", "formula": "Mo12Sr24Ta16H8O68S24", "method": "A stack is periodic, with one perfect trigonal prismatic sheet of 12 formula units between the two faces of a film of the insulator. The film was melted and quenched alone by the learned potential PET-MAD, with every mass set to 25 u, and four hydrogens on each face, which extra anions balance (two H₂O in an oxide). Restraints kept it within 21 Å, the anions apart, and each hydrogen on an anion near its face. That potential, with D3's dispersion, laid the sheet on the film and set the stack's height. Then r²SCAN+rVV10 relaxed its atoms for up to about eight steps at Γ, and r²SCAN at one other k-point lined up the sheet and the film's middle by the potentials at their atoms. The insulator's edges are medians over 6 cells of the glass alone, which PET-MAD quenched and r²SCAN relaxed. They are from PBE0 with 1/ε∞ of exact exchange, in one snapshot of PET-MAD's zero-point and 300 K vibrations. The sheet is cut from the 2H crystal, as r²SCAN+rVV10 relaxes that. Its edges are the free sheet's in HSE06, each moved as spin–orbit coupling moves r²SCAN's. The code is our DFT code, but for the crystal, the spin–orbit shifts and the glass's ε∞, which are VASP's.", "check_against_measurements": {"summary": "This method failed its check, against 20 barriers for holes by photoemission on MoS₂ and WS₂ of one or more layers. A change of insulator was 1.31 eV off (root mean square), where 0.5 was allowed and predicting no change gives 1.28. The values were 1.0 eV off, and the worst, one each of TiO₂ and ZnO, 2.5 eV. Three changes of channel on silica were 0.95 eV off, against 0.57. Six conduction edges by internal photoemission were from 0.4 eV too low to 1.4 eV too high. These figures are from before hydrogen was tethered to the anions in the melt. The channel's gap, which the barrier for electrons subtracts, is unchecked, as are the density, the permittivity and the bonds.", "properties": {}}, "caveats": ["The barriers rest on the dipoles of the film's faces, which the potential and the assumed amount of hydrogen set, and the standard errors leave that out. The potential feels no long-range field, and nothing keeps a film unpolarised. So a stack's barriers are for the film's middle, between faces whose own can differ by 2 eV. An insulator that is grown on a sheet may meet it quite differently, and its screening of the sheet's gap isn't included.", "A stack has a gap if r²SCAN gives it over 0.3 eV at its one k-point. The others are averaged in, and the mean is unsound if they are the majority.", "By our own rule, a cell is partly crystallised if its cations' strongest Bragg peak is over half a perfect crystal's. Glassy ones have 0.15 to 0.4 of it, and some lie between.", "The hybrid's gaps of these glasses can miss those of real films by about 2 eV either way. Silica's is 9.9 eV against a measured 8.9 (Afanas'ev and Stesmans, 2000).", "The quick quench leaves defects in some films, such as molecules of water, or silicon with under four anions."], "this_stack": {"electron_barrier_ev": 2.905, "hole_barrier_ev": 1.169, "r2scan_gap_at_one_k_point_ev": 1.764}, "mean_of_all_stacks": {"electron_barrier_ev": 3.399, "hole_barrier_ev": 0.674, "percent_with_a_gap": 100.0}, "partly_crystallised": false, "strongest_bragg_peak_of_the_cations": 0.274, "closest_pair_across_without_hydrogen": {"atoms": "S–O", "angstrom": 2.86}, "hydrogens_on_no_anion": 0, "oxygens_with_two_or_more_hydrogens": 1, "quench_ps": 14.4, "structure_from_learned_potential": {"lattice_angstrom": [[11.0, 0.0, 0.0], [-5.5, 9.526, 0.0], [0.0, 0.0, 25.867]], "sites_fractional": [["Mo", 0.177, 0.662, 0.0587], ["S", 0.8443, 0.3299, 0.9987], ["S", 0.8432, 0.3286, 0.1191], ["Mo", 0.3439, 0.9957, 0.0587], ["S", 0.0103, 0.6624, 0.9989], ["S", 0.0115, 0.6621, 0.1188], ["Mo", 0.1784, 0.1622, 0.0601], ["S", 0.8447, 0.8287, 0.9988], ["S", 0.8436, 0.8294, 0.1191], ["Mo", 0.3435, 0.4961, 0.0597], ["S", 0.011, 0.1622, 0.0008], ["S", 0.0071, 0.1603, 0.1182], ["Mo", 0.5097, 0.8291, 0.0582], ["S", 0.1782, 0.4965, 0.999], ["S", 0.1763, 0.496, 0.1194], ["Mo", 0.5103, 0.3289, 0.0595], ["S", 0.177, 0.9965, 0.9993], ["S", 0.1778, 0.9953, 0.1196], ["Mo", 0.677, 0.6628, 0.0588], ["S", 0.3438, 0.3296, 0.0001], ["S", 0.3441, 0.33, 0.1202], ["Mo", 0.8415, 0.9936, 0.0586], ["S", 0.5097, 0.6611, 0.9988], ["S", 0.511, 0.6638, 0.1191], ["Mo", 0.6774, 0.163, 0.058], ["S", 0.3428, 0.8292, 0.9985], ["S", 0.3426, 0.8287, 0.1184], ["Mo", 0.8441, 0.4954, 0.0591], ["S", 0.5098, 0.1632, 0.9987], ["S", 0.5118, 0.1616, 0.1183], ["Mo", 0.011, 0.8289, 0.0592], ["S", 0.6766, 0.4956, 0.9992], ["S", 0.6774, 0.4971, 0.1194], ["Mo", 0.01, 0.3305, 0.0591], ["S", 0.6769, 0.9956, 0.9978], ["S", 0.6771, 0.9972, 0.1177], ["O", 0.0505, 0.7808, 0.416], ["Sr", 0.8666, 0.631, 0.8398], ["O", 0.5398, 0.3086, 0.5243], ["O", 0.5492, 0.6843, 0.5832], ["O", 0.7912, 0.0348, 0.2345], ["O", 0.1137, 0.7369, 0.7872], ["O", 0.7891, 0.6518, 0.6558], ["O", 0.3885, 0.8879, 0.6754], ["Sr", 0.3215, 0.726, 0.2844], ["O", 0.7678, 0.4376, 0.5954], ["Sr", 0.4498, 0.7465, 0.5107], ["Ta", 0.2111, 0.4018, 0.2761], ["Ta", 0.1601, 0.9274, 0.7958], ["O", 0.5175, 0.359, 0.4097], ["O", 0.584, 0.2088, 0.3435], ["Sr", 0.0589, 0.5543, 0.3976], ["Ta", 0.4429, 0.0051, 0.6193], ["O", 0.5153, 0.7073, 0.336], ["O", 0.3488, 0.1103, 0.6231], ["O", 0.5327, 0.3905, 0.6789], ["O", 0.9205, 0.6605, 0.2388], ["O", 0.8177, 0.9455, 0.6423], ["O", 0.2453, 0.5208, 0.5347], ["O", 0.3535, 0.0136, 0.7889], ["Ta", 0.1508, 0.3399, 0.5082], ["O", 0.1275, 0.2507, 0.2186], ["O", 0.7981, 0.857, 0.3869], ["O", 0.9557, 0.2671, 0.5214], ["O", 0.1639, 0.1292, 0.7999], ["O", 0.2064, 0.5802, 0.7063], ["Sr", 0.1182, 0.9913, 0.5692], ["Sr", 0.9974, 0.6821, 0.7061], ["O", 0.5839, 0.6803, 0.6882], ["O", 0.8713, 0.2346, 0.7312], ["O", 0.3129, 0.3118, 0.4777], ["O", 0.756, 0.3865, 0.241], ["Sr", 0.7732, 0.336, 0.5101], ["O", 0.6381, 0.1203, 0.6179], ["Ta", 0.6109, 0.8163, 0.39], ["O", 0.4121, 0.9512, 0.325], ["O", 0.8614, 0.3979, 0.3383], ["Ta", 0.6909, 0.3955, 0.3717], ["O", 0.1029, 0.0518, 0.3809], ["O", 0.2143, 0.5071, 0.3348], ["O", 0.531, 0.8782, 0.2246], ["Sr", 0.8657, 0.2586, 0.8268], ["O", 0.6789, 0.0239, 0.3762], ["O", 0.0113, 0.2133, 0.3114], ["O", 0.4846, 0.7271, 0.8243], ["Sr", 0.3523, 0.7818, 0.7605], ["Sr", 0.4275, 0.3629, 0.5908], ["O", 0.6985, 0.5343, 0.3298], ["O", 0.3393, 0.0605, 0.4047], ["O", 0.7443, 0.7408, 0.7729], ["Sr", 0.9178, 0.0225, 0.7355], ["O", 0.0819, 0.932, 0.7301], ["O", 0.4711, 0.457, 0.7727], ["O", 0.0527, 0.301, 0.8879], ["O", 0.0635, 0.4592, 0.2454], ["Ta", 0.4321, 0.2237, 0.4672], ["Sr", 0.923, 0.7791, 0.3256], ["O", 0.4391, 0.1863, 0.2374], ["O", 0.0021, 0.9588, 0.482], ["Sr", 0.2813, 0.0958, 0.3121], ["Ta", 0.1364, 0.966, 0.4359], ["Sr", 0.0317, 0.0684, 0.891], ["O", 0.9825, 0.4163, 0.6537], ["Ta", 0.8874, 0.6262, 0.5829], ["O", 0.0636, 0.7314, 0.615], ["O", 0.3246, 0.3349, 0.3077], ["O", 0.5789, 0.1663, 0.4485], ["O", 0.5664, 0.6851, 0.4448], ["O", 0.9352, 0.6048, 0.5172], ["O", 0.0634, 0.6629, 0.3144], ["Sr", 0.6353, 0.1409, 0.2597], ["O", 0.7945, 0.4024, 0.8716], ["Sr", 0.2981, 0.4516, 0.8405], ["O", 0.2762, 0.05, 0.496], ["Ta", 0.7024, 0.7549, 0.6281], ["Sr", 0.54, 0.4425, 0.2502], ["Ta", 0.5022, 0.0291, 0.3882], ["O", 0.3769, 0.8736, 0.5667], ["O", 0.3574, 0.5363, 0.2388], ["Sr", 0.8098, 0.7054, 0.464], ["O", 0.8186, 0.7512, 0.5641], ["Sr", 0.3653, 0.4597, 0.393], ["O", 0.7201, 0.7199, 0.8826], ["Sr", 0.3133, 0.205, 0.7205], ["Sr", 0.9203, 0.1879, 0.6101], ["O", 0.0317, 0.9754, 0.2688], ["Ta", 0.977, 0.1039, 0.2533], ["Sr", 0.2286, 0.6415, 0.6178], ["O", 0.8059, 0.4763, 0.4291], ["O", 0.1586, 0.2313, 0.5674], ["O", 0.456, 0.8545, 0.4238], ["O", 0.7652, 0.51, 0.7482], ["Ta", 0.6166, 0.5423, 0.7265], ["Ta", 0.9329, 0.5, 0.2731], ["O", 0.1214, 0.3658, 0.4364], ["O", 0.0513, 0.8812, 0.8568], ["O", 0.2902, 0.2483, 0.8826], ["Sr", 0.7317, 0.3228, 0.6785], ["Ta", 0.6778, 0.7978, 0.8293], ["O", 0.0997, 0.405, 0.7876], ["O", 0.8005, 0.9959, 0.8284], ["O", 0.1239, 0.2554, 0.6909], ["Sr", 0.9378, 0.1301, 0.3984], ["Ta", 0.0695, 0.3827, 0.7156], ["H", 0.6375, 0.9216, 0.2274], ["H", 0.5082, 0.8404, 0.1901], ["H", 0.3915, 0.1527, 0.205], ["H", 0.8604, 0.6289, 0.209], ["H", 0.7593, 0.3801, 0.9064], ["H", 0.3701, 0.2378, 0.8898], ["H", 0.2303, 0.1806, 0.8301], ["H", 0.0455, 0.3403, 0.9202]]}, "structure_after_r2scan": {"lattice_angstrom": [[11.0, 0.0, 0.0], [-5.5, 9.526, 0.0], [0.0, 0.0, 25.867]], "sites_fractional": [["Mo", 0.1803, 0.608, 0.0618], ["S", 0.8482, 0.2757, 0.002], ["S", 0.8474, 0.2749, 0.1232], ["Mo", 0.3477, 0.9414, 0.0621], ["S", 0.0131, 0.6079, 0.0017], ["S", 0.0145, 0.608, 0.1228], ["Mo", 0.1813, 0.1079, 0.063], ["S", 0.849, 0.7739, 0.0013], ["S", 0.8463, 0.7742, 0.1222], ["Mo", 0.3468, 0.4413, 0.0624], ["S", 0.015, 0.109, 0.003], ["S", 0.0105, 0.1049, 0.1222], ["Mo", 0.5135, 0.7744, 0.0612], ["S", 0.1812, 0.4418, 0.0019], ["S", 0.1807, 0.4431, 0.1226], ["Mo", 0.5139, 0.2746, 0.0626], ["S", 0.1808, 0.942, 0.0021], ["S", 0.1814, 0.9408, 0.1232], ["Mo", 0.6808, 0.6081, 0.0612], ["S", 0.3474, 0.2742, 0.0024], ["S", 0.3473, 0.2759, 0.1231], ["Mo", 0.8458, 0.9394, 0.0613], ["S", 0.513, 0.6068, 0.0011], ["S", 0.515, 0.6088, 0.1221], ["Mo", 0.6817, 0.108, 0.0619], ["S", 0.3464, 0.775, 0.0013], ["S", 0.3469, 0.7738, 0.122], ["Mo", 0.8474, 0.4415, 0.0626], ["S", 0.5144, 0.1086, 0.0019], ["S", 0.5155, 0.1075, 0.1226], ["Mo", 0.0143, 0.7747, 0.0625], ["S", 0.6803, 0.4401, 0.0018], ["S", 0.6803, 0.4428, 0.1225], ["Mo", 0.0143, 0.2759, 0.0627], ["S", 0.6804, 0.9414, 0.0006], ["S", 0.6803, 0.9398, 0.1211], ["O", 0.0496, 0.8023, 0.4161], ["Sr", 0.8743, 0.6485, 0.8386], ["O", 0.5303, 0.3364, 0.5243], ["O", 0.5186, 0.7198, 0.5941], ["O", 0.7959, 0.0615, 0.2285], ["O", 0.1521, 0.7586, 0.774], ["O", 0.7796, 0.6727, 0.6572], ["O", 0.3714, 0.8859, 0.673], ["Sr", 0.3057, 0.7492, 0.2865], ["O", 0.7796, 0.4529, 0.5999], ["Sr", 0.4496, 0.7755, 0.5114], ["Ta", 0.2118, 0.4286, 0.2726], ["Ta", 0.173, 0.938, 0.7863], ["O", 0.5142, 0.3878, 0.409], ["O", 0.5732, 0.2322, 0.3412], ["Sr", 0.0502, 0.5717, 0.3988], ["Ta", 0.4373, 0.0209, 0.622], ["O", 0.5023, 0.7263, 0.3361], ["O", 0.3471, 0.1299, 0.6266], ["O", 0.5366, 0.416, 0.6781], ["O", 0.9057, 0.6703, 0.2388], ["O", 0.8122, 0.9634, 0.6399], ["O", 0.2426, 0.544, 0.5306], ["O", 0.3605, 0.0643, 0.7778], ["Ta", 0.1409, 0.3604, 0.5071], ["O", 0.1385, 0.28, 0.2139], ["O", 0.7888, 0.8786, 0.3847], ["O", 0.951, 0.2974, 0.5253], ["O", 0.1418, 0.1312, 0.7943], ["O", 0.2656, 0.5635, 0.6918], ["Sr", 0.1229, 0.0098, 0.5711], ["Sr", 0.9936, 0.6925, 0.7018], ["O", 0.5897, 0.7113, 0.6969], ["O", 0.8899, 0.2499, 0.7276], ["O", 0.2999, 0.3288, 0.4734], ["O", 0.747, 0.3948, 0.2414], ["Sr", 0.765, 0.3581, 0.511], ["O", 0.6328, 0.1333, 0.6233], ["Ta", 0.602, 0.8397, 0.3885], ["O", 0.3993, 0.9739, 0.325], ["O", 0.8546, 0.407, 0.3391], ["Ta", 0.6851, 0.4138, 0.3731], ["O", 0.0899, 0.0658, 0.3806], ["O", 0.2054, 0.5242, 0.3327], ["O", 0.5321, 0.8803, 0.2261], ["Sr", 0.8919, 0.283, 0.8225], ["O", 0.6686, 0.0457, 0.3706], ["O", 0.0149, 0.234, 0.3049], ["O", 0.4943, 0.7342, 0.8295], ["Sr", 0.3712, 0.7554, 0.7498], ["Sr", 0.4114, 0.3797, 0.5938], ["O", 0.7043, 0.5551, 0.3297], ["O", 0.3335, 0.0876, 0.4047], ["O", 0.7512, 0.7492, 0.778], ["Sr", 0.9237, 0.0358, 0.7326], ["O", 0.0772, 0.9347, 0.7251], ["O", 0.4779, 0.4707, 0.7742], ["O", 0.059, 0.2967, 0.8866], ["O", 0.0534, 0.4742, 0.244], ["Ta", 0.4241, 0.2494, 0.4668], ["Sr", 0.9223, 0.8039, 0.3249], ["O", 0.4352, 0.1987, 0.2363], ["O", 0.9943, 0.9696, 0.4845], ["Sr", 0.2777, 0.1233, 0.3127], ["Ta", 0.1294, 0.9864, 0.4368], ["Sr", 0.0256, 0.0572, 0.8848], ["O", 0.0027, 0.4686, 0.6642], ["Ta", 0.8676, 0.6419, 0.5845], ["O", 0.0497, 0.7562, 0.6109], ["O", 0.329, 0.3659, 0.3039], ["O", 0.5775, 0.1984, 0.4451], ["O", 0.5582, 0.7093, 0.4439], ["O", 0.9101, 0.6238, 0.5176], ["O", 0.0516, 0.6762, 0.3146], ["Sr", 0.6256, 0.1466, 0.2612], ["O", 0.8326, 0.4305, 0.8727], ["Sr", 0.3072, 0.4558, 0.8432], ["O", 0.273, 0.0739, 0.496], ["Ta", 0.6849, 0.774, 0.6304], ["Sr", 0.5502, 0.4555, 0.2512], ["Ta", 0.495, 0.0553, 0.3874], ["O", 0.3718, 0.9052, 0.565], ["O", 0.3521, 0.5747, 0.2364], ["Sr", 0.7978, 0.7238, 0.4634], ["O", 0.7652, 0.7381, 0.5642], ["Sr", 0.3588, 0.4849, 0.392], ["O", 0.7609, 0.772, 0.8867], ["Sr", 0.3218, 0.2272, 0.7209], ["Sr", 0.9186, 0.207, 0.6122], ["O", 0.0334, 0.9984, 0.2645], ["Ta", 0.9828, 0.1282, 0.2459], ["Sr", 0.2304, 0.6625, 0.6149], ["O", 0.8046, 0.4956, 0.429], ["O", 0.1537, 0.2515, 0.5647], ["O", 0.4552, 0.8844, 0.4243], ["O", 0.7695, 0.5258, 0.7483], ["Ta", 0.6225, 0.5622, 0.7273], ["Ta", 0.9229, 0.5113, 0.2743], ["O", 0.1039, 0.3795, 0.4352], ["O", 0.074, 0.8869, 0.8499], ["O", 0.2867, 0.2411, 0.8797], ["Sr", 0.7384, 0.338, 0.683], ["Ta", 0.6896, 0.8187, 0.8315], ["O", 0.1281, 0.4414, 0.7835], ["O", 0.8036, 0.0145, 0.8236], ["O", 0.1226, 0.2578, 0.6852], ["Sr", 0.9304, 0.1555, 0.3903], ["Ta", 0.094, 0.402, 0.7122], ["H", 0.6384, 0.9325, 0.2257], ["H", 0.5008, 0.7839, 0.216], ["H", 0.3787, 0.1684, 0.2056], ["H", 0.8524, 0.6386, 0.2074], ["H", 0.7889, 0.3983, 0.9059], ["H", 0.3603, 0.2176, 0.8785], ["H", 0.2101, 0.1816, 0.8229], ["H", 0.0407, 0.3363, 0.9167]]}, "definitions": "The barrier for holes is the channel's valence edge less the insulator's, and that for electrons is the insulator's conduction edge less the channel's. By our own rule, the glass's valence edge passes over one filled level for every 20 anions, which in oxides usually puts it 0.2 to 0.7 eV under the highest, and with nitrogen can put it further. Its conduction edge passes over up to as many empty levels that are spread over fewer than ten atoms.", "run_times": ["r²SCAN and HSE06 on the channel in our DFT code, 2 runs (3 to 12 atoms): 8 to 30 s each on 16 vCPUs (AMD EPYC, Intel Xeon).", "melt, quench and vibrations of the glass with PET-MAD, 6 runs (104 atoms): 2,223 to 2,954 s each on 4 vCPUs (AMD EPYC).", "r²SCAN relaxation of the glass in our DFT code, 6 runs (104 atoms): 167 to 684 s each on 16 vCPUs (AMD EPYC).", "levels of the glass in our DFT code, once with HSE06 and twice with dielectric-dependent PBE0, 6 runs (104 atoms): 292 to 450 s each on 16 vCPUs (AMD EPYC).", "melt and quench of the film with PET-MAD, 16 runs (116 atoms): 788 to 2,060 s each on 4 vCPUs (AMD EPYC, Intel Xeon).", "relaxation of the sheet on the film with PET-MAD and D3, 16 runs (152 atoms): 304 to 1,054 s each on 4 vCPUs (AMD EPYC, Intel Xeon).", "r²SCAN+rVV10 relaxation of the stack in our DFT code, 16 runs (152 atoms): 74 to 151 s each on 16 vCPUs (AMD EPYC, Intel Xeon)."]}